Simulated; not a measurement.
{"formula": "TiSiS", "space_group": "P4/nmm", "property": "Bader charges", "method": {"name": "r²SCAN, with Bader's analysis of the density", "program": "our DFT code", "known_error": "In our tests on over 100 crystals, our DFT code's and VASP's mean charges of an element differed by 0.01 e in the median, and by about 0.3 e at most, in perchlorates, where our DFT code's match a calculation with all the electrons."}, "notes": ["A Bader charge is not an oxidation state: in a salt it's usually smaller, and in an alloy it also counts how the atoms share the space.", "Our own script averages the atoms' charges, and gives any maximum of the density on a bond between two like atoms of a non-metal or metalloid to those atoms.", "Electrons between the atoms, as in an electride, count as an atom's unless the density has a maximum there."], "structure": {"origin_choice": 2, "cell": {"a": 3.415, "c": 7.655}, "sites": [["Ti", "2c", 0.25, 0.25, 0.2691], ["Si", "2a", 0.75, 0.25, 0], ["S", "2c", 0.25, 0.25, 0.6219]], "relaxed_in": "r²SCAN", "starting_structure": "a calculated one from the Alexandria database"}, "values": {"mean_charges_e": {"Ti": 1.57, "Si": -0.49, "S": -1.08}, "mean_basin_volumes_Å3": {"Ti": 9.4, "Si": 15.8, "S": 19.4}}, "ground_state": {"method": "r²SCAN", "program": "our DFT code", "energy_above_hull_meV_per_atom": 40, "magnetic_order": "none"}, "run_times": {"this_property": ["Our DFT code, r²SCAN single point with Bader charges (6 atoms, 968 k-points): 12 s on 4 vCPUs (AMD EPYC)."]}}